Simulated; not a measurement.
{"series": "Ions by the loss of Br from MHBr, in the gas", "what_changes": "the central atom, M", "about": "These values are gathered from the members' own records, and the series may have further members that aren't given here. A pair of members is compared in the methods that have both. The methods disagree on it if two put it in opposite orders, each by more than any stated margin, and it's otherwise too close to tell if one is within that margin. Signs are counted likewise. A percentage is null where the mean size is within the margin. Agreement between methods doesn't show that they're right.", "quantities": [{"quantity": "the threshold at 0 K of dissociative attachment, with the electron on what is lost, in eV", "methods_and_checks": ["A threshold is the least energy that an electron has to bring for the parts at rest, with no barrier or resonance calculated, and a negative one means that the step gives out energy. Single points in PySCF, in a triple-zeta basis with diffuse functions (quadruple zeta for CCSD(T)), on ωB97X-D3(BJ) structures, with a shared spin–orbit shift and, unless the value is vertical, zero-point energy. A member may never have been made. Each ion has the lowest form that any start reached. Other isomers weren't searched for, and may lie lower. Thresholds of attachment aren't checked against measurements."], "members": [{"member": "e⁻ + NiHBr → NiH + Br⁻", "note": "In the reference determinant of B2GP-PLYP-D3(BJ), NiH is a mixture of spins (⟨S²⟩ is 1.41, against 0.75 for a pure doublet), which makes B2GP-PLYP-D3(BJ) less sure.", "ωB97M-V": -0.48, "PBE0-D3(BJ)": -0.32, "r²SCAN-D4": -0.15, "B2GP-PLYP-D3(BJ)": -0.01, "CCSD(T)": -0.46}, {"member": "e⁻ + ZnHBr → ZnH + Br⁻", "ωB97M-V": 0.78, "PBE0-D3(BJ)": 0.76, "r²SCAN-D4": 0.74, "B2GP-PLYP-D3(BJ)": 0.8, "CCSD(T)": 0.88}, {"member": "e⁻ + BHBr → BH + Br⁻", "ωB97M-V": 0.28, "PBE0-D3(BJ)": 0.74, "r²SCAN-D4": 0.89, "B2GP-PLYP-D3(BJ)": 0.48, "CCSD(T)": 0.23}, {"member": "e⁻ + AlHBr → AlH + Br⁻", "ωB97M-V": -0.46, "PBE0-D3(BJ)": -0.14, "r²SCAN-D4": 0.02, "B2GP-PLYP-D3(BJ)": -0.24, "CCSD(T)": -0.35}, {"member": "e⁻ + GaHBr → GaH + Br⁻", "ωB97M-V": -1.0, "PBE0-D3(BJ)": -0.78, "r²SCAN-D4": -0.67, "B2GP-PLYP-D3(BJ)": -0.84, "CCSD(T)": -0.99}, {"member": "e⁻ + InHBr → InH + Br⁻", "ωB97M-V": -1.09, "PBE0-D3(BJ)": -0.96, "r²SCAN-D4": -0.86, "B2GP-PLYP-D3(BJ)": -1.04, "CCSD(T)": -1.15}, {"member": "e⁻ + CHBr → CH + Br⁻", "note": "The methods disagree on the spin of CHBr: the triplet is lower in PBE0-D3(BJ), by up to 0.05 eV. The relaxed CHBr is taken as the singlet in every method. In the reference determinant of CCSD(T), CHBr is a mixture of spins (⟨S²⟩ is 0.43, against 0.00 for a pure singlet), which makes CCSD(T) less sure.", "ωB97M-V": 0.08, "PBE0-D3(BJ)": 0.18, "r²SCAN-D4": 0.34, "B2GP-PLYP-D3(BJ)": 0.01, "CCSD(T)": 0.01}, {"member": "e⁻ + SiHBr → SiH + Br⁻", "ωB97M-V": 0.52, "PBE0-D3(BJ)": 0.49, "r²SCAN-D4": 0.45, "B2GP-PLYP-D3(BJ)": 0.46, "CCSD(T)": 0.43}, {"member": "e⁻ + GeHBr → GeH + Br⁻", "ωB97M-V": 0.14, "PBE0-D3(BJ)": 0.24, "r²SCAN-D4": 0.21, "B2GP-PLYP-D3(BJ)": 0.22, "CCSD(T)": 0.13}, {"member": "e⁻ + SnHBr → SnH + Br⁻", "ωB97M-V": -0.01, "PBE0-D3(BJ)": 0.08, "r²SCAN-D4": 0.06, "B2GP-PLYP-D3(BJ)": 0.1, "CCSD(T)": 0.0}, {"member": "e⁻ + NHBr → NH + Br⁻", "ωB97M-V": -1.14, "PBE0-D3(BJ)": -1.02, "r²SCAN-D4": -1.03, "B2GP-PLYP-D3(BJ)": -1.2, "CCSD(T)": -1.17}, {"member": "e⁻ + PHBr → PH + Br⁻", "ωB97M-V": -0.5, "PBE0-D3(BJ)": -0.44, "r²SCAN-D4": -0.5, "B2GP-PLYP-D3(BJ)": -0.56, "CCSD(T)": -0.63}, {"member": "e⁻ + AsHBr → AsH + Br⁻", "ωB97M-V": -0.68, "PBE0-D3(BJ)": -0.57, "r²SCAN-D4": -0.61, "B2GP-PLYP-D3(BJ)": -0.66, "CCSD(T)": -0.77}, {"member": "e⁻ + SbHBr → SbH + Br⁻", "ωB97M-V": -0.66, "PBE0-D3(BJ)": -0.57, "r²SCAN-D4": -0.63, "B2GP-PLYP-D3(BJ)": -0.62, "CCSD(T)": -0.73}, {"member": "e⁻ + HOBr → OH + Br⁻", "ωB97M-V": -1.2, "PBE0-D3(BJ)": -1.22, "r²SCAN-D4": -1.28, "B2GP-PLYP-D3(BJ)": -1.26, "CCSD(T)": -1.19}, {"member": "e⁻ + SeHBr → SeH + Br⁻", "ωB97M-V": -1.24, "PBE0-D3(BJ)": -1.11, "r²SCAN-D4": -1.18, "B2GP-PLYP-D3(BJ)": -1.21, "CCSD(T)": -1.23}, {"member": "e⁻ + TeHBr → TeH + Br⁻", "ωB97M-V": -1.3, "PBE0-D3(BJ)": -1.17, "r²SCAN-D4": -1.25, "B2GP-PLYP-D3(BJ)": -1.25, "CCSD(T)": -1.28}], "agreement": {"margin": 0.05, "all methods": {"on_each_member's_sign": {"agree": 13, "disagree": 0, "too_close_to_tell": 4}, "on_each_pair's_order": {"agree": 117, "disagree": 5, "too_close_to_tell": 14}}, "PBE0-D3(BJ) against ωB97M-V": {"on_each_member's_sign": {"agree": 16, "disagree": 0, "too_close_to_tell": 1}, "on_each_pair's_order": {"agree": 127, "disagree": 1, "too_close_to_tell": 8}, "mean_difference": 0.126, "mean_absolute_difference_as_percent_of_the_mean_size": 19.8, "mean_absolute_difference_in_changes_between_members_as_percent_of_their_mean_size": 16.4}, "r²SCAN-D4 against ωB97M-V": {"on_each_member's_sign": {"agree": 15, "disagree": 0, "too_close_to_tell": 2}, "on_each_pair's_order": {"agree": 124, "disagree": 3, "too_close_to_tell": 9}, "mean_difference": 0.148, "mean_absolute_difference_as_percent_of_the_mean_size": 25.0, "mean_absolute_difference_in_changes_between_members_as_percent_of_their_mean_size": 28.2}, "B2GP-PLYP-D3(BJ) against ωB97M-V": {"on_each_member's_sign": {"agree": 14, "disagree": 0, "too_close_to_tell": 3}, "on_each_pair's_order": {"agree": 123, "disagree": 1, "too_close_to_tell": 12}, "mean_difference": 0.0671, "mean_absolute_difference_as_percent_of_the_mean_size": 15.2, "mean_absolute_difference_in_changes_between_members_as_percent_of_their_mean_size": 18.8}, "CCSD(T) against ωB97M-V": {"on_each_member's_sign": {"agree": 15, "disagree": 0, "too_close_to_tell": 2}, "on_each_pair's_order": {"agree": 126, "disagree": 0, "too_close_to_tell": 10}, "mean_difference": -0.0182, "mean_absolute_difference_as_percent_of_the_mean_size": 7.7, "mean_absolute_difference_in_changes_between_members_as_percent_of_their_mean_size": 9.6}}}, {"quantity": "the threshold at 0 K of dissociative ionisation, in eV", "methods_and_checks": ["A threshold is the least energy that an electron has to bring for the parts at rest, with no barrier or resonance calculated, and a negative one means that the step gives out energy. Single points in PySCF, in a triple-zeta basis with diffuse functions (quadruple zeta for CCSD(T)), on ωB97X-D3(BJ) structures, with a shared spin–orbit shift and, unless the value is vertical, zero-point energy. A member may never have been made. Each ion has the lowest form that any start reached. Other isomers weren't searched for, and may lie lower. The check that follows covers only the members that are marked as within it. On 16 measured thresholds of dissociative ionisation (of halomethanes, three hydrides and three carbonyls), ωB97M-V is off by a mean of 0.25 eV (2.1%), which passes the limit of 3% that was set beforehand, as do its trends."], "members": [{"member": "e⁻ + NiHBr → NiH⁺ + Br + 2 e⁻", "ωB97M-V": 11.33, "PBE0-D3(BJ)": 11.44, "r²SCAN-D4": 11.72, "B2GP-PLYP-D3(BJ)": 11.36, "CCSD(T)": 11.39}, {"member": "e⁻ + ZnHBr → ZnH⁺ + Br + 2 e⁻", "ωB97M-V": 11.83, "PBE0-D3(BJ)": 11.95, "r²SCAN-D4": 12.18, "B2GP-PLYP-D3(BJ)": 11.9, "CCSD(T)": 11.95}, {"member": "e⁻ + BHBr → BH⁺ + Br + 2 e⁻", "ωB97M-V": 13.26, "PBE0-D3(BJ)": 13.53, "r²SCAN-D4": 13.57, "B2GP-PLYP-D3(BJ)": 13.23, "CCSD(T)": 13.27}, {"member": "e⁻ + AlHBr → AlH⁺ + Br + 2 e⁻", "ωB97M-V": 10.98, "PBE0-D3(BJ)": 11.25, "r²SCAN-D4": 11.36, "B2GP-PLYP-D3(BJ)": 11.11, "CCSD(T)": 11.19}, {"member": "e⁻ + GaHBr → GaH⁺ + Br + 2 e⁻", "ωB97M-V": 10.68, "PBE0-D3(BJ)": 10.84, "r²SCAN-D4": 11.0, "B2GP-PLYP-D3(BJ)": 10.75, "CCSD(T)": 10.77}, {"member": "e⁻ + InHBr → InH⁺ + Br + 2 e⁻", "ωB97M-V": 10.16, "PBE0-D3(BJ)": 10.23, "r²SCAN-D4": 10.34, "B2GP-PLYP-D3(BJ)": 10.14, "CCSD(T)": 10.15}, {"member": "e⁻ + CHBr → CH⁺ + Br + 2 e⁻", "note": "It's within the check. The methods disagree on the spin of CHBr: the triplet is lower in PBE0-D3(BJ), by up to 0.05 eV. The relaxed CHBr is taken as the singlet in every method. In the reference determinant of CCSD(T), CHBr is a mixture of spins (⟨S²⟩ is 0.43, against 0.00 for a pure singlet), which makes CCSD(T) less sure.", "ωB97M-V": 13.98, "PBE0-D3(BJ)": 14.43, "r²SCAN-D4": 14.61, "B2GP-PLYP-D3(BJ)": 14.02, "CCSD(T)": 13.86}, {"member": "e⁻ + SiHBr → SiH⁺ + Br + 2 e⁻", "ωB97M-V": 11.48, "PBE0-D3(BJ)": 11.83, "r²SCAN-D4": 11.98, "B2GP-PLYP-D3(BJ)": 11.56, "CCSD(T)": 11.61}, {"member": "e⁻ + GeHBr → GeH⁺ + Br + 2 e⁻", "ωB97M-V": 11.05, "PBE0-D3(BJ)": 11.34, "r²SCAN-D4": 11.53, "B2GP-PLYP-D3(BJ)": 11.18, "CCSD(T)": 11.16}, {"member": "e⁻ + SnHBr → SnH⁺ + Br + 2 e⁻", "ωB97M-V": 10.5, "PBE0-D3(BJ)": 10.7, "r²SCAN-D4": 10.85, "B2GP-PLYP-D3(BJ)": 10.6, "CCSD(T)": 10.57}, {"member": "e⁻ + NHBr → NH⁺ + Br + 2 e⁻", "note": "The methods disagree on the spin of NH⁺: the quartet is lower in PBE0-D3(BJ) and r²SCAN-D4, by up to 0.21 eV. The relaxed NH⁺ is taken as the doublet in every method. In the reference determinant of CCSD(T), NH⁺ is a mixture of spins (⟨S²⟩ is 1.07, against 0.75 for a pure doublet), which makes CCSD(T) less sure.", "ωB97M-V": 15.53, "PBE0-D3(BJ)": 15.94, "r²SCAN-D4": 15.93, "B2GP-PLYP-D3(BJ)": 15.55, "CCSD(T)": 15.58}, {"member": "e⁻ + PHBr → PH⁺ + Br + 2 e⁻", "ωB97M-V": 12.69, "PBE0-D3(BJ)": 13.07, "r²SCAN-D4": 13.22, "B2GP-PLYP-D3(BJ)": 12.73, "CCSD(T)": 12.76}, {"member": "e⁻ + AsHBr → AsH⁺ + Br + 2 e⁻", "ωB97M-V": 11.98, "PBE0-D3(BJ)": 12.32, "r²SCAN-D4": 12.51, "B2GP-PLYP-D3(BJ)": 12.06, "CCSD(T)": 12.04}, {"member": "e⁻ + SbHBr → SbH⁺ + Br + 2 e⁻", "ωB97M-V": 11.14, "PBE0-D3(BJ)": 11.4, "r²SCAN-D4": 11.55, "B2GP-PLYP-D3(BJ)": 11.2, "CCSD(T)": 11.15}, {"member": "e⁻ + HOBr → OH⁺ + Br + 2 e⁻", "ωB97M-V": 15.0, "PBE0-D3(BJ)": 15.0, "r²SCAN-D4": 15.04, "B2GP-PLYP-D3(BJ)": 14.9, "CCSD(T)": 14.99}, {"member": "e⁻ + SeHBr → SeH⁺ + Br + 2 e⁻", "ωB97M-V": 11.77, "PBE0-D3(BJ)": 11.94, "r²SCAN-D4": 11.96, "B2GP-PLYP-D3(BJ)": 11.74, "CCSD(T)": 11.78}, {"member": "e⁻ + TeHBr → TeH⁺ + Br + 2 e⁻", "ωB97M-V": 11.0, "PBE0-D3(BJ)": 11.15, "r²SCAN-D4": 11.13, "B2GP-PLYP-D3(BJ)": 10.97, "CCSD(T)": 10.98}], "agreement": {"margin": 0.05, "all methods": {"on_each_member's_sign": {"agree": 17, "disagree": 0}, "on_each_pair's_order": {"agree": 128, "disagree": 0, "too_close_to_tell": 8}}, "PBE0-D3(BJ) against ωB97M-V": {"on_each_member's_sign": {"agree": 17, "disagree": 0}, "on_each_pair's_order": {"agree": 132, "disagree": 0, "too_close_to_tell": 4}, "mean_difference": 0.235, "mean_absolute_difference_as_percent_of_the_mean_size": 2.0, "mean_absolute_difference_in_changes_between_members_as_percent_of_their_mean_size": 8.7}, "r²SCAN-D4 against ωB97M-V": {"on_each_member's_sign": {"agree": 17, "disagree": 0}, "on_each_pair's_order": {"agree": 132, "disagree": 0, "too_close_to_tell": 4}, "mean_difference": 0.36, "mean_absolute_difference_as_percent_of_the_mean_size": 3.0, "mean_absolute_difference_in_changes_between_members_as_percent_of_their_mean_size": 10.5}, "B2GP-PLYP-D3(BJ) against ωB97M-V": {"on_each_member's_sign": {"agree": 17, "disagree": 0}, "on_each_pair's_order": {"agree": 133, "disagree": 0, "too_close_to_tell": 3}, "mean_difference": 0.0376, "mean_absolute_difference_as_percent_of_the_mean_size": 0.5, "mean_absolute_difference_in_changes_between_members_as_percent_of_their_mean_size": 4.2}, "CCSD(T) against ωB97M-V": {"on_each_member's_sign": {"agree": 17, "disagree": 0}, "on_each_pair's_order": {"agree": 131, "disagree": 0, "too_close_to_tell": 5}, "mean_difference": 0.0494, "mean_absolute_difference_as_percent_of_the_mean_size": 0.6, "mean_absolute_difference_in_changes_between_members_as_percent_of_their_mean_size": 4.9}}}, {"quantity": "the threshold at 0 K of dissociative attachment, with the electron on what remains, in eV", "methods_and_checks": ["A threshold is the least energy that an electron has to bring for the parts at rest, with no barrier or resonance calculated, and a negative one means that the step gives out energy. Single points in PySCF, in a triple-zeta basis with diffuse functions (quadruple zeta for CCSD(T)), on ωB97X-D3(BJ) structures, with a shared spin–orbit shift and, unless the value is vertical, zero-point energy. A member may never have been made. Each ion has the lowest form that any start reached. Other isomers weren't searched for, and may lie lower. Thresholds of attachment aren't checked against measurements."], "members": [{"member": "e⁻ + NiHBr → NiH⁻ + Br", "note": "The methods disagree on the spin of NiH⁻: the singlet is lower in B2GP-PLYP-D3(BJ), by up to 0.58 eV. The relaxed NiH⁻ is taken as the triplet in every method.", "ωB97M-V": 2.4, "PBE0-D3(BJ)": 2.47, "r²SCAN-D4": 2.57, "B2GP-PLYP-D3(BJ)": 2.84, "CCSD(T)": 2.37}, {"member": "e⁻ + ZnHBr → ZnH⁻ + Br", "ωB97M-V": 3.19, "PBE0-D3(BJ)": 3.26, "r²SCAN-D4": 3.33, "B2GP-PLYP-D3(BJ)": 3.31, "CCSD(T)": 3.29}, {"member": "e⁻ + BHBr → BH⁻ + Br", "ωB97M-V": 3.38, "PBE0-D3(BJ)": 3.62, "r²SCAN-D4": 3.69, "B2GP-PLYP-D3(BJ)": 3.56, "CCSD(T)": 3.39}, {"member": "e⁻ + AlHBr → AlH⁻ + Br", "ωB97M-V": 2.72, "PBE0-D3(BJ)": 2.8, "r²SCAN-D4": 2.92, "B2GP-PLYP-D3(BJ)": 2.88, "CCSD(T)": 2.7}, {"member": "e⁻ + GaHBr → GaH⁻ + Br", "ωB97M-V": 2.18, "PBE0-D3(BJ)": 2.28, "r²SCAN-D4": 2.36, "B2GP-PLYP-D3(BJ)": 2.33, "CCSD(T)": 2.16}, {"member": "e⁻ + InHBr → InH⁻ + Br", "ωB97M-V": 1.88, "PBE0-D3(BJ)": 1.93, "r²SCAN-D4": 2.01, "B2GP-PLYP-D3(BJ)": 1.95, "CCSD(T)": 1.82}, {"member": "e⁻ + CHBr → CH⁻ + Br", "note": "The methods disagree on the spin of CHBr: the triplet is lower in PBE0-D3(BJ), by up to 0.05 eV. The relaxed CHBr is taken as the singlet in every method. In the reference determinant of CCSD(T), CHBr is a mixture of spins (⟨S²⟩ is 0.43, against 0.00 for a pure singlet), which makes CCSD(T) less sure.", "ωB97M-V": 2.07, "PBE0-D3(BJ)": 2.05, "r²SCAN-D4": 2.14, "B2GP-PLYP-D3(BJ)": 2.05, "CCSD(T)": 2.07}, {"member": "e⁻ + SiHBr → SiH⁻ + Br", "ωB97M-V": 2.62, "PBE0-D3(BJ)": 2.4, "r²SCAN-D4": 2.32, "B2GP-PLYP-D3(BJ)": 2.55, "CCSD(T)": 2.45}, {"member": "e⁻ + GeHBr → GeH⁻ + Br", "ωB97M-V": 2.31, "PBE0-D3(BJ)": 2.28, "r²SCAN-D4": 2.19, "B2GP-PLYP-D3(BJ)": 2.37, "CCSD(T)": 2.24}, {"member": "e⁻ + SnHBr → SnH⁻ + Br", "ωB97M-V": 2.14, "PBE0-D3(BJ)": 2.13, "r²SCAN-D4": 2.06, "B2GP-PLYP-D3(BJ)": 2.25, "CCSD(T)": 2.09}, {"member": "e⁻ + NHBr → NH⁻ + Br", "ωB97M-V": 1.78, "PBE0-D3(BJ)": 2.01, "r²SCAN-D4": 1.99, "B2GP-PLYP-D3(BJ)": 1.79, "CCSD(T)": 1.78}, {"member": "e⁻ + PHBr → PH⁻ + Br", "ωB97M-V": 1.71, "PBE0-D3(BJ)": 1.86, "r²SCAN-D4": 1.85, "B2GP-PLYP-D3(BJ)": 1.77, "CCSD(T)": 1.67}, {"member": "e⁻ + AsHBr → AsH⁻ + Br", "ωB97M-V": 1.5, "PBE0-D3(BJ)": 1.66, "r²SCAN-D4": 1.66, "B2GP-PLYP-D3(BJ)": 1.6, "CCSD(T)": 1.47}, {"member": "e⁻ + SbHBr → SbH⁻ + Br", "ωB97M-V": 1.31, "PBE0-D3(BJ)": 1.45, "r²SCAN-D4": 1.47, "B2GP-PLYP-D3(BJ)": 1.44, "CCSD(T)": 1.31}, {"member": "e⁻ + HOBr → OH⁻ + Br", "ωB97M-V": 0.32, "PBE0-D3(BJ)": 0.47, "r²SCAN-D4": 0.43, "B2GP-PLYP-D3(BJ)": 0.24, "CCSD(T)": 0.29}, {"member": "e⁻ + SeHBr → SeH⁻ + Br", "ωB97M-V": -0.08, "PBE0-D3(BJ)": 0.07, "r²SCAN-D4": 0.03, "B2GP-PLYP-D3(BJ)": -0.04, "CCSD(T)": -0.09}, {"member": "e⁻ + TeHBr → TeH⁻ + Br", "ωB97M-V": -0.04, "PBE0-D3(BJ)": 0.11, "r²SCAN-D4": 0.08, "B2GP-PLYP-D3(BJ)": 0.05, "CCSD(T)": -0.02}], "agreement": {"margin": 0.05, "all methods": {"on_each_member's_sign": {"agree": 15, "disagree": 1, "too_close_to_tell": 1}, "on_each_pair's_order": {"agree": 124, "disagree": 4, "too_close_to_tell": 8}}, "PBE0-D3(BJ) against ωB97M-V": {"on_each_member's_sign": {"agree": 15, "disagree": 1, "too_close_to_tell": 1}, "on_each_pair's_order": {"agree": 130, "disagree": 2, "too_close_to_tell": 4}, "mean_difference": 0.0859, "mean_absolute_difference_as_percent_of_the_mean_size": 6.4, "mean_absolute_difference_in_changes_between_members_as_percent_of_their_mean_size": 10.6}, "r²SCAN-D4 against ωB97M-V": {"on_each_member's_sign": {"agree": 15, "disagree": 0, "too_close_to_tell": 2}, "on_each_pair's_order": {"agree": 127, "disagree": 3, "too_close_to_tell": 6}, "mean_difference": 0.101, "mean_absolute_difference_as_percent_of_the_mean_size": 8.6, "mean_absolute_difference_in_changes_between_members_as_percent_of_their_mean_size": 12.7}, "B2GP-PLYP-D3(BJ) against ωB97M-V": {"on_each_member's_sign": {"agree": 15, "disagree": 0, "too_close_to_tell": 2}, "on_each_pair's_order": {"agree": 130, "disagree": 1, "too_close_to_tell": 5}, "mean_difference": 0.0912, "mean_absolute_difference_as_percent_of_the_mean_size": 6.0, "mean_absolute_difference_in_changes_between_members_as_percent_of_their_mean_size": 10.8}, "CCSD(T) against ωB97M-V": {"on_each_member's_sign": {"agree": 16, "disagree": 0, "too_close_to_tell": 1}, "on_each_pair's_order": {"agree": 132, "disagree": 0, "too_close_to_tell": 4}, "mean_difference": -0.0235, "mean_absolute_difference_as_percent_of_the_mean_size": 2.1, "mean_absolute_difference_in_changes_between_members_as_percent_of_their_mean_size": 4.8}}}]}